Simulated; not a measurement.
{"formula": "Sr2TeF2", "space_group": "I4/mmm", "property": "point defect", "of": {"defect": "interstitial Te"}, "method": {"name": "r²SCAN supercell at one k-point, searched from several starting structures in PBEsol, corrected for its size, and set against HSE06's band edges", "program": "VASP 6.6.1, with our DFT code for the band edges and the permittivity, and pydefect 0.10.1 for the correction", "known_error": "This sort of defect wasn't checked systematically, but donors' levels deeper than 0.1 eV were 0.4 eV from measured ones on average, and anion vacancies' 0.6 eV, and localised holes were up to 0.8 eV too deep; formation energies were 0.5 eV off for Schottky and Frenkel pairs, nearly all in halides, and a like calculation of neutral oxygen vacancies was 0.8 eV off."}, "notes": ["Charges from +2 to −2 were calculated, in a supercell of 60 atoms whose images lie 11.8 Å apart. There, at one mean-value k-point, away from Γ, VASP relaxed 22 defect structures with PBEsol, and then, with r²SCAN, the best at each charge that the defect held. A relaxation stops, often at its first step in the second functional, once it is predicted to gain under 4 meV more in the first or 8 meV in the second, and that gain is counted. One that runs out of steps may have up to 50 meV left. The size correction (after Kumagai and Oba) uses a static permittivity of 10.7 to 11.8 by axis.", "F₂ is taken as no richer than at 1000 K and 1 bar, and all else is at 0 K.", "The remaining notes are on the crystal's structure and ground state.", "The gap in r²SCAN is typically 20 to 30% too narrow, by our tests."], "caution": "Some of these results are doubtful; see the notes after them.", "values": {"host_band_gap_eV": 3.12, "stable_charges": [0, -1, -2], "further_charges_may_be_stable": true, "transition_levels": [{"charges": "0/-1", "above_valence_band_eV": null, "below_conduction_band_eV": null}, {"charges": "-1/-2", "above_valence_band_eV": 2.92, "below_conduction_band_eV": 0.2, "kind": "hole localised at the defect"}], "formation_energy_with_fermi_level_at_valence_band_top_eV": {"0": 2.27, "-1": 4.65, "-2": 7.57}, "formation_energy_with_fermi_level_in_mid_gap_eV": 2.27, "growth_for_these_energies": {"favours_the_defect": "most", "chemical_potentials_from_elements_at_0_K_eV": {"Te": 0.0}, "in_equilibrium_with": ["the phases into which the crystal would decompose, in its place", "elemental Te"]}, "opposite_growth": {"chemical_potentials_from_elements_at_0_K_eV": {"Te": -4.08}, "in_equilibrium_with": ["the phases into which the crystal would decompose, in its place", "elemental Sr", "solid SrTe from the Materials Project"], "adds_to_formation_energy_eV": 4.08}, "unpaired_electrons": {"0": 0, "-1": 1, "-2": 0}, "capture_of_a_carrier": {"charge_before": -1, "captures": "electron", "zero_phonon_line_eV": 0.2, "relaxation_energy_eV": 0.59, "mean_phonon_energy_meV": 28, "huang_rhys_factor": 20.9, "classical_barrier_to_nonradiative_capture_eV": 0.06, "emission_peak_if_radiative_eV": null, "emission_width_at_300_K_eV": null}}, "structure": {"cell": {"a": 4.161, "c": 13.18}, "sites": [["Sr", "4e", 0, 0, 0.3534], ["Te", "2a", 0, 0, 0], ["F", "4d", 0, 0.5, 0.25]], "relaxed_in": "r²SCAN", "starting_structure": "a calculated one, made by putting other elements into a structure from the Materials Project or the Crystallography Open Database and relaxing it with the learned potential PET-OMat"}, "ground_state": {"method": "r²SCAN", "program": "our DFT code", "energy_above_hull_meV_per_atom": 16, "magnetic_order": "none"}, "notes_on_the_results": {"notes": ["Aligned by the mean electrostatic potential, HSE06's valence-band top lies 0.26 eV below r²SCAN's, and its conduction-band bottom 0.06 eV above r²SCAN's, whose gap is 2.81 eV with the supercell's settings. These values leave out spin–orbit coupling, which narrows the ground state's gap by 0.04 eV. Unless it is said below, a deep level stays put while those edges move, so its depth changes by that edge's shift.", "The level (0/−1) isn't settled, since if the localised hole comes out too deep, it comes out too near the valence band. The crossing (0/−2) doesn't depend on that, and lies 2.65 eV above the valence-band top. At the level (−1/−2) the hole is localised on a pair of Te that were 3.06 Å apart. Its energy is taken from the orbital that it empties, in the distorted cell with that orbital filled, since r²SCAN would spread it out, and moves with the valence-band top from r²SCAN to HSE06.", "At a charge of −2, it has 5 Sr at 3.02 to 3.15 Å, 1 Te at 3.06 Å and 4 F at 3.09 Å, and one Te atom has moved 1.5 Å away from it. At a charge of 0, it has 2 Te at 2.88 Å, 4 Sr at 3.09 Å and 2 F at 3.38 Å, and 2 Te atoms have moved 0.8 Å away from it. At a charge of −1 the defect has the localised hole. It is shared by two Te, which close from 3.06 to 2.83 Å and hold 33% of its orbital each.", "These energies put the crystal 16 meV per atom above its competing phases of other formulas, which is within the functional's error, so it is taken as level with them, which narrows the chemical potentials' range or fixes them.", "At a charge of −1 the defect can capture an electron from the conduction-band bottom, which frees 0.20 eV. The atoms then move, by 2.7 amu^½ Å in mass-weighted distance, and give 0.59 eV to phonons, which is more than that, so it gives off no light. Of that relaxation, 0.21 eV is the correction for the cell's size, mostly for the ions' polarisation beyond it. The motion and its forces are only those within the cell. By the forces that set off that motion, the phonons' mean energy is 28 meV, and so the Huang–Rhys factor is 21. The two states' parabolas cross 0.06 eV up, which is the classical barrier to capture without light. Any error in HSE06's gap passes into these energies. Stiff modes rule the phonons' mean energy, so the Huang–Rhys factor is a lower bound. In our tests in GaN, this method's emission peaks were 0.15 to 0.9 eV too low.", "At a charge of +1, r²SCAN's own state would be stable. It is left out, since this method can't put a further hole's energy on the same footing as the trapped first one's, so the defect may well turn positive.", "These further numbers aren't settled. States at a charge of +2 and +1 aren't counted, since this method can't put a further, loosely held hole on the same footing as the trapped first one. If they are counted, then by r²SCAN's own states, at +2, +1, 0, −1 and −2, without the trapped one, (+2/+1) lies 0.49 eV above the valence-band top, and (+1/0) lies 0.73 eV above the valence-band top.", "These numbers aren't settled, and are only for information. Counted from the valence-band top, the runs put the level (0/−1) at 2.38 eV.", "The charge −1 is stable by only 0.27 eV, which is within this method's error, so it may not be stable at all. Only its likeliest places were calculated, so a lower one may have been missed. Only the nearest neighbours are listed, so longer bonds may be left out. HSE06 often makes so wide a gap too narrow, by a few tenths of an eV or, in the widest, by over 2 eV, so levels may lie further from one edge or both than is given, and one just inside the true gap may be missed. The edges' error also passes into the formation energies of charged states, and of those with a shallow or localised carrier."]}, "run_times": {"this_property": ["Our DFT code, r²SCAN single point (5 atoms, 72 k-points): 5 s on 4 vCPUs (Intel Xeon).", "Our DFT code, HSE06 single point (5 atoms, 72 k-points): 7 s on 16 vCPUs (AMD EPYC).", "Our DFT code, r²SCAN single point with band energies (5 atoms, 147 k-points, bands at 4 k-points): 6 s on 4 vCPUs (Intel Xeon).", "Our DFT code, r²SCAN DFPT Γ-point phonons, permittivity and Born charges with their ground state (5 atoms, 72 k-points, 243-point k-mesh for the density and further k-points of its own for the field's response): 68 s on 4 vCPUs (Intel Xeon).", "pydefect, finite-size charge corrections, 25 runs: 2 to 4 s each on 4 vCPUs, summing to 62 s.", "Its runs, timed or not, include those on the perfect crystal, and any on an element, but not those behind its hull of competing phases."]}}